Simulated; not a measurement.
{"formula": "AgAu(CN)4", "space_group": "P2/c", "property": "refractive index and optical absorption", "method": {"name": "r²SCAN by independent particles, moved to HSE06's gap, without excitons, local fields, phonons or spin–orbit coupling", "program": "dft", "known_error": "In our tests on 54 crystals with direct gaps over 1.2 eV, it missed the refractive index measured below the gap by 3% on average, while Abbe numbers were about a quarter too high, and absorption near the edge was often only half the measured."}, "notes": ["Local fields, which are strong in a molecule or a molecular ion, would lower the index most along its bonds, and can halve the birefringence. If p, d or f levels of Au form a band edge, spin–orbit coupling mixes them, which can brighten a weak or forbidden transition, though not one that parity forbids.", "Coordinates of k are in the reciprocal axes of the conventional cell.", "The remaining notes are on the crystal's structure and ground state.", "The gap in r²SCAN is typically 20 to 30% too narrow, by our tests."], "caution": "Some of these results are doubtful; see the notes after them.", "structure": {"cell": {"a": 6.072, "b": 5.245, "c": 13.075, "beta": 109.3}, "sites": [["Ag", "2e", 0, 0.2645, 0.25], ["Au", "2b", 0.5, 0.5, 0], ["C", "4g", 0.3043, 0.4578, 0.095], ["C", "4g", 0.3368, 0.2043, 0.9109], ["N", "4g", 0.1916, 0.4282, 0.1498], ["N", "4g", 0.2477, 0.0266, 0.8628]], "relaxed_in": "r²SCAN", "starting_structure": "a calculated one from the Materials Cloud three-dimensional crystals database, as copied in the data set Massive Atomic Diversity"}, "values": {"refractive_index_at_long_wavelengths": 1.74, "electronic_permittivity": 3.03, "refractive_index_at_589_nm": 1.78, "refractive_index_at_589_nm_by_polarisation": {"at 49° from a": 1.68, "along b": 1.77, "at 29° from c": 1.89}, "birefringence_at_long_wavelengths": 0.198, "birefringence_at_589_nm": 0.213, "abbe_number": 24, "onset_of_direct_absorption_at_1_per_μm_eV": 4.21, "onset_above_band_gap_eV": 0.14, "onset_of_direct_absorption_at_10_per_μm_eV": 4.31, "direct_absorption_at_589_nm_per_μm": 0, "efficiency_of_an_ideal_solar_cell_0.5_μm_thick_by_direct_absorption_percent": 0.0}, "ground_state": {"method": "r²SCAN", "program": "dft", "energy_above_hull_meV_per_atom": 586, "magnetic_order": "none"}, "notes_on_the_results": {"notes": ["Every transition is moved up by 1.17 eV, which makes the least direct gap 4.21 eV, as in HSE06. The band gap in HSE06 is 4.07 eV, and without phonons nothing is absorbed between the two.", "The transition across r²SCAN's least direct gap, at a point near k = (0.15, 0, 0.34), is weak: its Kane energy 2|p|²/m is 0.41 eV, as a mean over polarisations. That is summed over the 2 transitions within about 0.03 eV of the lowest. The first transition at that point whose mean Kane energy is 1 eV or more lies 2.42 eV higher.", "The polarisations' onsets lie close together: their spread, from where one reaches 1 per μm to where all do, is 0.06 eV.", "Up to 11 eV, the mean ε₂, smoothed by 0.1 eV, has peaks of 2.4 at 4.7 eV, 4.3 at 7.4 eV, 3.3 at 8.7 eV and 5.7 at 9.6 eV.", "Spin–orbit coupling, which is left out, narrows the least direct gap by 0.10 eV, and may move the onsets by as much.", "The onsets share the error of HSE06's gap. In our tests on crystals other than halides to which it gave 4 to 6 eV, HSE06 missed 14 measured band gaps by 0.4 eV on average, nearly always too narrow, and 28 edges of absorption by as much, either way."]}, "run_times": {"this_property": ["HSE06 single point with band energies (20 atoms, 24 k-points, bands at 6 k-points): 17 s on 16 vCPUs (AMD EPYC).", "r²SCAN single point with independent-particle optics (20 atoms, 48 k-points, 24-point k-mesh for the optics, 150 bands, k·p interpolation between the k-points): 66 s on 4 vCPUs (AMD EPYC).", "r²SCAN single point with independent-particle optics (20 atoms, 48 k-points, 1 k-point for the optics, 36 empty bands): 24 s on 4 vCPUs (AMD EPYC).", "Together these used 11 vCPU-minutes."]}}